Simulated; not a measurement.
{"formula": "Li2MoO4", "space_group": "R-3", "property": "the electronic and static permittivities, Born charges and optical vibrations at Γ", "method": {"name": "the dielectric response, starting from the crystal as relaxed in r²SCAN+D3", "program": "our DFT code", "run_in": "r²SCAN+D3", "as_run": ["Our DFT code calculated the response to a field and the vibrations at Γ by perturbation theory in r²SCAN+D3, for the relaxed crystal."], "by_quantity": ["birefringence: r²SCAN+D3, of the electrons alone, at long wavelengths; in size", "refractive index: r²SCAN+D3, of the electrons alone, at long wavelengths"], "in_general": "Perturbation theory gives the electronic permittivity and, except in most magnets, the Born charges. Where it can't take the ground state's functional, another stands in. Harmonic vibrations give the ions' part. Against measurements, r²SCAN's electronic permittivity was typically 5% off (HSE06's 2%), at worst 31% high or 66% low, and the top frequency 3%. Across 120 crystals, r²SCAN's static permittivity was typically 4% off below 20, and 21% above. Our DFT code gives the electrons' response and force constants. A repeat uses VASP. Our own scripts take slopes where runs give only forces or Berry phases, impose symmetry and sum rules, find the modes, and apply Gonze and Lee's formulas."}, "notes": ["Our DFT code calculated the response to a field and the vibrations at Γ by perturbation theory in r²SCAN+D3, for the relaxed crystal."], "values": {"electronic_permittivity": 2.81, "static_permittivity": 5.2, "refractive_index": 1.678, "birefringence": 0.003, "lowest_optical_vibration_at_Γ_in_cm⁻¹": 53, "highest_vibration_at_Γ_without_the_longitudinal_shift_in_cm⁻¹": 934, "highest_vibration_at_Γ_with_the_longitudinal_shift_in_cm⁻¹": 944}, "structure": {"cell": {"a": 14.219, "c": 9.49}, "sites": [["Li", "18f", 0.0196, 0.2116, 0.414], ["Li", "18f", 0.0238, 0.2142, 0.0847], ["Mo", "18f", 0.02, 0.2154, 0.7493], ["O", "18f", 0.0012, 0.3289, 0.7481], ["O", "18f", 0.0885, 0.2142, 0.5944], ["O", "18f", 0.0906, 0.2157, 0.9035], ["O", "18f", 0.0982, 0.2082, 0.2499]], "relaxed_in": "r²SCAN+D3", "starting_structure": "a measured one from the Crystallography Open Database"}, "notes_on_the_results": {"notes": ["Electronic permittivity ε∞, with the ions held: 2.81 in the plane of a and b and 2.82 along c, with a mean of 2.81. Well below the gap and above the vibrations, the mean gives a refractive index of 1.678, and the birefringence is 0.003, with the higher index for a field along c.", "Born charges in e, as means over directions, with their range over an element's sites: Li +1.16 to +1.17, Mo +3.70, O −1.52 to −1.48.", "Static permittivity, with the ions free and the cell held: 5.17 in the plane of a and b and 5.37 along c, with a mean of 5.24. Of the 2.42 that the ions add to the mean, 0.40 comes from the vibration at 456 cm⁻¹ (kinetic energy 64% Li and 35% O), 0.39 from that at 837 cm⁻¹ (80% O and 20% Mo) and 0.24 from that at 430 cm⁻¹ (69% Li and 30% O). The lowest vibration that adds 0.1 or more is at 309 cm⁻¹ (63% O, 26% Li and 11% Mo), and adds 0.14. The polar vibrations' mean frequency, weighted by what each adds and taken over inverse squares, is 361 cm⁻¹. That leaves out those under 135 cm⁻¹, which together add only 0.04.", "Optical vibrations at Γ, without the longitudinal shift, run from 53 to 934 cm⁻¹, and number 123. The lowest one's kinetic energy is 49% Mo and 46% O, and the highest one's 97% O. With the field that a long polar wave brings, the highest frequency in any direction is 944 cm⁻¹, and that vibration's kinetic energy is 81% O and 16% Mo."]}, "run_times": {"this_calculation": ["Our DFT code, r²SCAN+D3 DFPT Γ-point phonons, permittivity and Born charges with their ground state (42 atoms, 3×3×3 k-mesh, 3×3×3 k-mesh for the density and further k-points of its own for the field's response): 2.7 min on 16 vCPUs (Intel Xeon)."]}}